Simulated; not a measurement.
{"formula": "FeAuZn", "space_group": "P4/nmm", "property": "plasma frequency and Fermi velocity", "method": {"name": "r²SCAN", "program": "The DFT code and BoltzTraP2 26.3.1", "known_error": "In our tests on 28 metals, its plasma frequencies missed the measured ones by 13% in the median and were mostly too high, most of all in the magnets Fe and FeSn, at 1.7 and 2.6 times the measured."}, "notes": ["BoltzTraP2 interpolated the bands from 759 irreducible k-points. The sums over the Fermi surface are at 300 K, without spin–orbit coupling. The plasma frequency is Drude's, unscreened. All electrons are taken to have one mean free path λ, which isn't calculated. Correlations that make electrons heavier are left out.", "These are the figures of the magnetic order that is given, and can change much with that order.", "The remaining notes are on the crystal's structure and ground state.", "r²SCAN puts the magnetic metals Cr, Fe and Co too low in energy beside many of their compounds, so one that has been made can seem unstable, most of all where that element is among its competing phases.", "r²SCAN can give a metal moments that are too large, or that the real one lacks, and can choose the wrong order."], "structure": {"origin_choice": 2, "cell": {"a": 3.068, "c": 9.199}, "sites": [["Fe", "2c", 0.25, 0.25, 0.0618], ["Au", "2c", 0.25, 0.25, 0.3896], ["Zn", "2c", 0.25, 0.25, 0.7785]], "relaxed_in": "r²SCAN", "starting_structure": "a calculated one from the Alexandria database"}, "values": {"plasma_frequency_eV": 5.3, "rms_fermi_velocity_1e5_m_per_s": 6.57, "resistivity_times_mean_free_path_1e-16_ohm_m2": 13.0, "lowest_plasma_frequency_eV": 2.38, "highest_plasma_frequency_eV": 6.26, "resistivity_times_mean_free_path_along_best_axis_1e-16_ohm_m2": 9.5, "resistivity_times_mean_free_path_along_worst_axis_1e-16_ohm_m2": 50.1}, "ground_state": {"method": "r²SCAN", "program": "dft", "energy_above_hull_meV_per_atom": 89, "magnetic_order": "antiferromagnetic"}, "notes_on_the_results": {"notes": ["The plasma frequency is 6.26 eV in the ab plane and 2.38 along c, with a root mean square of 5.30. On their own k-mesh, these sums have 0.36 states per eV and atom at the Fermi level.", "The resistivity times λ is 9.50 × 10⁻¹⁶ Ω m² in the ab plane and 50.1 along c, with a harmonic mean of 13.0."]}, "run_times": {"this_property": ["r²SCAN single point with band energies, 8 runs (12 atoms, 512 k-points, spin-polarised): from 17 s (bands at 144 k-points) to 79 s (bands at 320 k-points) on 16 vCPUs, summing to 4.8 min.", "BoltzTraP2, band interpolation and Boltzmann transport, 4 runs (12 atoms, 16 bands): from 13 s (63 irreducible k-points) to 24 s (759 irreducible k-points) on 4 vCPUs (AMD EPYC), summing to 76 s.", "Together these used 82 vCPU-minutes."]}}